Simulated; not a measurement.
{"formula": "SrEr2O4", "space_group": "Pnma", "property": "large polarons", "method": {"name": "r²SCAN, by Fröhlich's model and Feynman's solution of it, from the band masses, the Born charges and the vibrations at Γ", "program": "our DFT code", "known_error": "In our tests on six simple semiconductors and halides, the electrons' coupling lay within 20% of the value that follows from measurements in five (listed by Devreese, arXiv:cond-mat/0004497) and was half of it in CuCl (whose measured phonon we took from memory), and holes, edges of d or f bands and compounds of Pb, Bi or Po weren't tested; none of those tests used our PAW files with 4f in the core."}, "notes": ["With 4f held in the core, the band edges are those of the other electrons, and the real crystal may have a 4f level between them.", "Masses are in electron masses, at the polar phonons' energy from each band edge, and α is the Fröhlich coupling. The model leaves out short-range forces, which can trap a carrier whatever its α.", "The remaining notes are on the crystal's structure and ground state.", "Er is calculated as trivalent, with its 4f electrons held in the core, so their moment and levels are left out. Its PAW file is pslibrary's, regenerated with an added f projector that was set by agreement with VASP.", "The gap in r²SCAN is usually too narrow, but the 4f levels that are left out, above all Pr's and Tb's, can really lie inside a wide gap, and make the real one narrower still."], "structure": {"cell": {"a": 9.999, "b": 3.366, "c": 11.805}, "sites": [["Sr", "4c", 0.247, 0.25, 0.1502], ["Er", "4c", 0.0756, 0.25, 0.388], ["Er", "4c", 0.0777, 0.25, 0.8903], ["O", "4c", 0.0746, 0.25, 0.5768], ["O", "4c", 0.2893, 0.25, 0.828], ["O", "4c", 0.3762, 0.25, 0.52], ["O", "4c", 0.4837, 0.25, 0.2835]], "relaxed_in": "r²SCAN", "starting_structure": "a calculated one from the Materials Project"}, "values": {"electron_frohlich_coupling": 2.63, "electron_polaron_binding_meV": 173, "electron_polaron_mass_m_e": 1.3, "hole_frohlich_coupling": 4.74, "hole_polaron_binding_meV": 325, "hole_polaron_mass_m_e": null, "mean_longitudinal_polar_phonon_meV": 64}, "ground_state": {"method": "r²SCAN", "program": "our DFT code", "energy_above_hull_meV_per_atom": 0, "magnetic_order_without_4f_moments": "none"}, "notes_on_the_results": {"notes": ["ε∞ is 3.84 and ε₀ is 17.4, and 1/ε∞ − 1/ε₀, as a mean over directions, is 0.203. The longitudinal polar modes that screen most lie between 51 and 76 meV.", "Electrons, at Γ: the conductivity mass is 0.74, and α uses ⟨√m⟩² = 0.76. Summed over the polar modes, α is 2.63, and with a mean phonon of 64 meV the length √(ħ/2mω) is 8.9 Å. The polaron is bound by 173 meV, and its mass is 1.3.", "Holes, at Γ: the conductivity mass is 2.7, and α uses ⟨√m⟩² = 2.5. Summed over the polar modes, α is 4.74, and with a mean phonon of 64 meV the length √(ħ/2mω) is 4.9 Å. The polaron is bound by 325 meV, and its mass is 10. By direction and band, the masses run from about 1.5 to 6.1 or more, so one mass stands for them only roughly. So heavy a carrier, with so short a length, may really be a small polaron, which this model doesn't describe. The band is no ellipsoid, and by a rough estimate its warping could change the polaron's mass by over a fifth. So the polaron's mass counts as no value.", "Each band within 0.12 eV of an edge is calculated out to 0.4 Å⁻¹ from it, and interpolated smoothly between the calculated directions. The conductivity mass is from the carriers' mean squared speed in those bands, by Boltzmann's weights. Their kT is set to two fifths of the phonons' energy, so that a parabolic band's current would be carried at that energy.", "For the coupling and the range of masses, a band is taken as a parabola in each direction, which understates α and the polaron's mass where it flattens further out. Where it doesn't reach the phonons' energy, the parabola is fitted where it comes nearest to that, and is rough. In the coupling, a split-off band counts by its Boltzmann factor at 300 K, or is left out if it's over 0.04 eV away and flat in some direction. A polaron's mass is the conductivity mass times the factor that Feynman's whole solution gives for the ellipsoid that best fits its band."]}, "run_times": {"this_property": ["Our DFT code, r²SCAN DFPT Γ-point phonons, permittivity and Born charges with their ground state (28 atoms, 24 k-points, 160-point k-mesh for the field's response in a reduced basis): 16 min on 16 vCPUs (AMD EPYC).", "Our DFT code, r²SCAN single point with band energies (28 atoms, 24 k-points, bands at 56 k-points): 20 s on 16 vCPUs (AMD EPYC).", "Our DFT code, r²SCAN single point with band energies (28 atoms, 24 k-points, bands at 169 k-points): 63 s on 16 vCPUs (Intel Xeon).", "Together these used 4.7 vCPU-hours."]}}